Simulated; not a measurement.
{"material": "amorphous SiO₂/largely crystalline HfO₂ with an oxide layer of 75% Al and 25% Ga", "family": "dipole layers between amorphous silica and largely crystalline hafnia", "design": {"dopant": "Ga", "codopant": "Al", "share": 75}, "added_cations_1e14_per_cm2": {"Al": 5.44, "Ga": 1.81}, "method": "Learned potentials made this structure. NEP89 quenched the two films, and PET-MAD relaxed them, and then, with every mass set to 25 u, melted the middle of the stack at 5000 K, held it at 3200 K for 4.5 ps, cooled it to 1400 K in 9 ps and then to 100 K, and relaxed it. r²SCAN at 500 eV (PAW, Γ point, dipole correction) then relaxed it for up to 12 steps, towards 0.12 eV/Å. Atoms tagged 0 stayed where the potentials put them, and those tagged 2 moved as one body. The undoped stacks' and crystalline oxides' values were calculated beforehand in the DFT code, with the same PAW files. A threshold shift is the vacuum step of a blank, which is the same stack with a layer of HfO₂, less this stack's.", "check_against_measurements": "This method missed its check: for six elements, differences between mean shifts were 0.32 V off, where 0.25 was allowed and predicting no change gives 0.44. That supports a large change's direction, and not its size. The other quantities are unchecked. Measured with Al alone, in other stacks: +40 mV for each 10¹⁴/cm² (Suarez-Segovia et al., IEEE Electron Device Letters), and +0.12 V for 0.56 nm of its oxide (Zheng et al., IEEE Transactions on Electron Devices, 2022). No measured shift was compared for Ga.", "limits": "There is no silicon channel, gate metal or fixed charge, and the layer was put at the interface by hand. The potentials have no explicit long-range electrostatics. PET-MAD's energies favour large dipoles more than r²SCAN's do, so it probably exaggerates differences between layers. The slab's free faces can set its gap. The melt's height is fixed by an assumed volume for each oxide, which the added thickness mostly repeats.", "note": "This is one small glass. Its step scatters from glass to glass by 0.6 to 1.2 V, depending on the layer, so only the mean of many is a prediction. A state's shares are as the DFT code divides it among the atoms, and another division would give other shares.", "zero_of_the_shifts": "The blank only adds HfO₂ to HfO₂, which should shift nothing, yet its vacuum step lies 0.26 ± 0.05 V from that of the stack with no layer, for an unknown cause. So the zero of these shifts is unsure by about that much, and those from the blank were mostly more negative than the measured ones.", "threshold_shift_of_all_cells_V": {"mean": 0.193, "standard_error": 0.076, "cells": 128, "mean_from_the_stack_with_no_layer": 0.458}, "r2SCAN": {"vacuum_step_hafnia_less_silica_eV": -2.445, "slab_gap_eV": 3.632, "highest_filled_state_shares": {"Si": 0.03, "O": 0.96, "Hf": 0.0, "Al": 0.01, "Ga": 0.0}, "lowest_empty_state_shares": {"Si": 0.0, "O": 0.39, "Hf": 0.61, "Al": 0.0, "Ga": 0.0}, "threshold_shift_V": 1.824, "largest_force_left_eV_per_angstrom": 0.06, "dopants": {"Al": {"effective_coordination_number": 4.15, "oxygen_bond_angstrom": 1.781, "share_of_its_oxygens_on_Si": 0.7, "share_of_its_oxygens_on_Hf": 0.26}, "Ga": {"effective_coordination_number": 3.7, "oxygen_bond_angstrom": 1.849, "share_of_its_oxygens_on_Si": 0.75, "share_of_its_oxygens_on_Hf": 0.12}}, "Si_O_Si_bridges": 37, "oxygens_on_one_Si": 22, "O_O_bonds": 0}, "structure_from_the_learned_potentials": {"cell_angstrom": [10.5, 10.5, 29.0], "elements": "Si O O Si Si O O O O Si O O O Si O Si O Si O O O O Si O Si Si Si Si O O Si O O O Si Si Si Si O O O O Si O O O Si O O O O O O O O Si O O O O O O O O O Si O Si O Si O Si O O O Hf O O Hf O Hf Hf Hf O O Hf Hf O Hf O O O Hf O Hf O O O O O Hf Hf O O Hf O Hf O O O O O O Hf Hf O O Hf O O O O O Hf O Hf O O O Hf O Hf O O O Hf Hf O O Hf O O O O Al O O O Ga O O Al O Al O Al Al O O Al O O Ga O", "tags": "01111010111010101101110001110011001101001000010100111111110111100010000121221121212121122221121111212221221111211112212212112222221221121211212111111111111111111111", "positions_angstrom": [[6.169, 8.598, 8.645], [10.434, 3.033, 17.915], [9.771, 3.25, 9.566], [8.356, 0.732, 11.638], [8.94, 4.413, 14.321], [3.147, 6.063, 6.886], [4.747, 5.554, 13.724], [7.966, 6.501, 6.143], [5.559, 8.151, 10.043], [7.959, 8.236, 12.125], [8.708, 4.266, 11.661], [3.481, 0.656, 8.306], [0.815, 3.334, 11.55], [1.668, 5.991, 7.576], [7.662, 9.775, 11.721], [1.436, 3.488, 6.277], [9.582, 0.603, 12.744], [7.82, 0.117, 15.864], [7.749, 8.847, 8.837], [0.866, 7.384, 15.007], [5.06, 1.044, 10.336], [1.181, 7.219, 11.955], [9.06, 3.06, 6.623], [9.16, 4.525, 7.267], [2.323, 1.757, 8.494], [10.055, 4.154, 10.856], [4.497, 5.156, 12.193], [0.858, 6.976, 10.383], [2.502, 4.258, 5.264], [5.231, 5.897, 5.486], [8.868, 7.888, 9.509], [9.952, 5.466, 13.729], [0.892, 1.212, 9.015], [1.892, 6.64, 9.056], [4.961, 8.019, 11.507], [0.419, 7.0, 16.48], [6.396, 6.218, 6.63], [9.923, 1.437, 14.044], [6.425, 4.864, 7.567], [9.197, 1.808, 7.656], [6.335, 7.914, 12.666], [5.918, 7.503, 7.486], [6.14, 3.351, 6.99], [2.119, 2.193, 6.941], [5.834, 2.175, 8.06], [2.744, 2.913, 9.569], [3.899, 4.96, 5.914], [4.138, 9.308, 11.912], [10.445, 3.09, 5.682], [4.702, 3.563, 6.241], [9.094, 7.995, 13.191], [7.322, 4.414, 13.853], [0.05, 5.583, 10.391], [2.759, 1.672, 11.88], [4.219, 6.62, 11.522], [2.362, 3.12, 11.125], [3.156, 4.313, 11.817], [9.035, 0.801, 10.168], [7.493, 2.953, 6.108], [5.729, 4.33, 11.581], [8.121, 7.3, 10.836], [10.386, 8.281, 9.976], [3.541, 3.286, 14.527], [9.209, 6.753, 8.474], [0.376, 6.528, 6.656], [5.028, 0.92, 8.724], [7.342, 1.902, 11.986], [9.854, 1.72, 9.139], [5.696, 10.062, 8.224], [9.309, 6.097, 7.026], [1.32, 4.409, 7.637], [5.218, 0.516, 14.89], [7.408, 10.086, 21.918], [5.672, 8.75, 20.09], [2.154, 2.351, 23.684], [5.658, 3.722, 22.209], [6.58, 6.738, 15.388], [9.368, 2.902, 13.938], [3.91, 6.306, 23.311], [1.984, 6.072, 19.698], [2.158, 3.721, 22.211], [5.647, 9.872, 18.395], [9.157, 8.972, 22.211], [9.04, 0.906, 19.676], [5.661, 5.16, 23.735], [7.533, 2.126, 19.628], [0.361, 7.419, 19.659], [7.406, 7.56, 21.727], [0.41, 6.307, 23.311], [0.405, 7.559, 21.727], [9.158, 7.602, 23.684], [2.172, 3.172, 19.891], [2.319, 9.632, 17.987], [5.66, 10.411, 23.734], [2.263, 4.528, 18.26], [9.334, 6.112, 19.374], [9.171, 8.538, 20.103], [5.69, 6.195, 19.778], [2.155, 7.601, 23.686], [4.162, 3.238, 18.076], [2.157, 8.971, 22.213], [7.41, 6.307, 23.31], [3.903, 7.559, 21.728], [5.898, 0.939, 19.678], [0.408, 1.058, 23.309], [0.408, 10.085, 21.921], [0.114, 2.042, 19.692], [1.019, 1.544, 14.409], [9.156, 3.495, 20.12], [0.934, 8.056, 17.684], [0.404, 2.309, 21.725], [7.067, 8.393, 18.001], [0.813, 5.536, 17.195], [9.094, 4.698, 17.824], [7.507, 7.278, 19.615], [9.158, 10.41, 23.735], [3.901, 2.309, 21.725], [5.734, 4.691, 18.297], [0.41, 4.836, 21.922], [2.159, 10.41, 23.735], [7.448, 3.442, 18.128], [5.655, 2.352, 23.68], [7.318, 5.951, 17.831], [3.873, 7.188, 19.579], [2.161, 5.159, 23.736], [3.908, 1.058, 23.309], [9.155, 2.352, 23.68], [3.908, 4.835, 21.921], [5.656, 7.602, 23.683], [9.158, 3.723, 22.209], [2.052, 0.012, 16.273], [7.409, 1.058, 23.307], [3.907, 10.085, 21.921], [3.743, 0.399, 18.687], [3.862, 5.715, 18.082], [5.657, 8.973, 22.21], [4.121, 2.065, 19.67], [7.403, 2.311, 21.724], [5.667, 3.478, 20.084], [0.922, 1.577, 16.608], [9.159, 5.161, 23.735], [2.125, 8.704, 20.005], [7.409, 4.838, 21.919], [4.052, 8.48, 18.014], [5.976, 5.139, 14.828], [4.684, 1.351, 16.135], [8.853, 4.434, 15.921], [7.226, 0.417, 17.33], [6.22, 8.292, 14.518], [2.232, 3.023, 16.72], [7.766, 8.99, 15.528], [7.193, 3.636, 12.139], [5.002, 9.422, 15.166], [4.071, 3.014, 16.174], [9.328, 6.942, 16.706], [4.247, 0.534, 11.75], [7.672, 7.415, 16.636], [9.371, 0.775, 15.528], [5.417, 4.274, 16.233], [0.123, 7.047, 13.401], [1.016, 0.686, 18.479], [6.844, 0.747, 14.706], [2.743, 1.968, 13.739], [4.43, 0.907, 13.511]]}, "structure_after_r2SCAN": {"cell_angstrom": [10.5, 10.5, 29.0], "elements": "Si O O Si Si O O O O Si O O O Si O Si O Si O O O O Si O Si Si Si Si O O Si O O O Si Si Si Si O O O O Si O O O Si O O O O O O O O Si O O O O O O O O O Si O Si O Si O Si O O O Hf O O Hf O Hf Hf Hf O O Hf Hf O Hf O O O Hf O Hf O O O O O Hf Hf O O Hf O Hf O O O O O O Hf Hf O O Hf O O O O O Hf O Hf O O O Hf O Hf O O O Hf Hf O O Hf O O O O Al O O O Ga O O Al O Al O Al Al O O Al O O Ga O", "tags": "01111010111010101101110001110011001101001000010100111111110111100010000121221121212121122221121111212221221111211112212212112222221221121211212111111111111111111111", "positions_angstrom": [[6.169, 8.598, 8.645], [10.691, 2.918, 17.978], [9.788, 3.246, 9.585], [8.485, 0.685, 11.691], [9.107, 4.322, 14.354], [3.147, 6.063, 6.886], [4.891, 5.501, 13.806], [7.966, 6.501, 6.143], [5.595, 8.123, 10.055], [8.058, 8.178, 12.149], [8.819, 4.205, 11.75], [3.481, 0.656, 8.306], [0.901, 3.316, 11.553], [1.668, 5.991, 7.576], [7.794, 9.729, 11.788], [1.436, 3.488, 6.277], [9.747, 0.554, 12.764], [8.006, 0.006, 15.894], [7.749, 8.847, 8.837], [1.026, 7.3, 15.032], [5.091, 1.022, 10.339], [1.236, 7.206, 11.952], [9.06, 3.06, 6.623], [9.16, 4.525, 7.267], [2.323, 1.757, 8.494], [10.128, 4.126, 10.876], [4.611, 5.096, 12.274], [0.874, 6.97, 10.384], [2.502, 4.258, 5.264], [5.231, 5.897, 5.486], [8.879, 7.892, 9.502], [10.093, 5.404, 13.777], [0.892, 1.212, 9.015], [1.892, 6.64, 9.056], [5.056, 7.972, 11.542], [0.649, 6.891, 16.518], [6.396, 6.218, 6.63], [10.11, 1.348, 14.088], [6.425, 4.864, 7.567], [9.197, 1.808, 7.656], [6.444, 7.863, 12.694], [5.918, 7.503, 7.486], [6.14, 3.351, 6.99], [2.119, 2.193, 6.941], [5.834, 2.175, 8.06], [2.782, 2.888, 9.594], [3.899, 4.96, 5.914], [4.235, 9.261, 11.954], [10.445, 3.09, 5.682], [4.702, 3.563, 6.241], [9.178, 7.896, 13.225], [7.476, 4.305, 13.934], [0.073, 5.572, 10.411], [2.866, 1.643, 11.931], [4.352, 6.553, 11.585], [2.452, 3.088, 11.164], [3.259, 4.259, 11.893], [9.08, 0.784, 10.19], [7.493, 2.953, 6.108], [5.834, 4.245, 11.684], [8.168, 7.275, 10.837], [10.398, 8.275, 9.983], [3.745, 3.218, 14.601], [9.209, 6.753, 8.474], [0.376, 6.528, 6.656], [5.028, 0.92, 8.724], [7.46, 1.834, 12.082], [9.854, 1.72, 9.139], [5.696, 10.062, 8.224], [9.309, 6.097, 7.026], [1.32, 4.409, 7.637], [5.4, 0.409, 14.899], [7.682, 9.897, 21.996], [5.925, 8.591, 20.167], [2.428, 2.162, 23.761], [5.932, 3.533, 22.286], [6.775, 6.634, 15.455], [9.569, 2.818, 13.999], [4.184, 6.117, 23.389], [2.228, 5.922, 19.768], [2.432, 3.532, 22.288], [5.904, 9.737, 18.474], [9.431, 8.783, 22.289], [9.313, 0.77, 19.712], [5.934, 4.971, 23.812], [7.8, 1.982, 19.692], [0.632, 7.278, 19.721], [7.68, 7.371, 21.804], [0.684, 6.118, 23.389], [0.679, 7.37, 21.804], [9.431, 7.413, 23.762], [2.441, 3.032, 19.969], [2.573, 9.514, 18.032], [5.933, 10.222, 23.812], [2.511, 4.404, 18.327], [9.603, 5.971, 19.43], [9.441, 8.38, 20.187], [5.959, 6.047, 19.846], [2.429, 7.412, 23.764], [4.424, 3.099, 18.143], [2.431, 8.782, 22.29], [7.683, 6.118, 23.388], [4.176, 7.37, 21.805], [6.162, 0.794, 19.755], [0.682, 0.869, 23.386], [0.682, 9.896, 21.998], [0.382, 1.911, 19.749], [1.209, 1.458, 14.467], [9.421, 3.33, 20.213], [1.194, 7.93, 17.732], [0.678, 2.12, 21.802], [7.333, 8.27, 18.082], [1.069, 5.426, 17.224], [9.349, 4.588, 17.845], [7.778, 7.132, 19.675], [9.432, 10.221, 23.812], [4.175, 2.12, 21.803], [5.999, 4.551, 18.365], [0.683, 4.647, 21.999], [2.432, 10.22, 23.813], [7.719, 3.321, 18.207], [5.929, 2.163, 23.758], [7.566, 5.83, 17.885], [4.142, 7.056, 19.642], [2.434, 4.97, 23.814], [4.182, 0.869, 23.387], [9.429, 2.163, 23.758], [4.182, 4.646, 21.999], [5.929, 7.412, 23.76], [9.432, 3.534, 22.286], [2.297, -0.104, 16.323], [7.682, 0.869, 23.385], [4.181, 9.896, 21.999], [4.006, 0.271, 18.744], [4.112, 5.581, 18.174], [5.931, 8.784, 22.288], [4.388, 1.929, 19.734], [7.677, 2.122, 21.802], [5.934, 3.324, 20.158], [1.172, 1.463, 16.653], [9.433, 4.972, 23.812], [2.395, 8.549, 20.071], [7.683, 4.649, 21.996], [4.314, 8.349, 18.082], [6.136, 5.055, 14.885], [4.896, 1.247, 16.155], [9.065, 4.334, 15.963], [7.424, 0.3, 17.368], [6.399, 8.174, 14.563], [2.485, 2.894, 16.797], [7.946, 8.875, 15.587], [7.31, 3.563, 12.21], [5.182, 9.32, 15.18], [4.307, 2.902, 16.231], [9.559, 6.833, 16.788], [4.342, 0.483, 11.772], [7.897, 7.305, 16.685], [9.55, 0.658, 15.553], [5.639, 4.171, 16.303], [0.235, 6.99, 13.426], [1.283, 0.558, 18.539], [7.031, 0.624, 14.733], [2.937, 1.925, 13.784], [4.601, 0.844, 13.532]]}, "run_times": ["melt and quench of 2 cells with the learned potential PET-MAD, 64 runs (164 atoms): 2,020 to 6,448 s each on 4 vCPUs (AMD EPYC, Intel Xeon).", "r²SCAN relaxation, 128 runs (164 atoms): 102 to 666 s each on 16 vCPUs (AMD EPYC, Intel Xeon).", "HSE06 single point, 4 runs (164 atoms): 408 to 1,128 s each on 16 vCPUs (AMD EPYC, Intel Xeon)."]}